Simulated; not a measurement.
{"formula": "AcCrTeO6", "space_group": "P312", "property": "Bader charges", "method": {"name": "r²SCAN+U (U = 1 eV on Cr), with Bader's analysis of the density", "program": "our DFT code", "known_error": "In our tests on over 100 crystals, our DFT code's and VASP's mean charges of an element differed by 0.01 e in the median, and by about 0.3 e at most, in perchlorates, where our DFT code's match a calculation with all the electrons."}, "notes": ["A Bader charge is not an oxidation state: in a salt it's usually smaller, and in an alloy it also counts how the atoms share the space.", "Our own script averages the atoms' charges, and gives any maximum of the density on a bond between two like atoms of a non-metal or metalloid to those atoms.", "The values leave out spin–orbit coupling.", "The remaining notes are on the crystal's structure and ground state.", "In our tests on oxides, the gap in r²SCAN with a U missed measured ones by 0.5 eV on average, and was about as often too wide as too narrow.", "r²SCAN+U can choose the wrong magnetic order, or give one to a crystal that really has none."], "structure": {"cell": {"a": 5.202, "c": 5.389}, "sites": [["Cr", "1a", 0, 0, 0], ["Ac", "1d", "1/3", "2/3", 0.5], ["Te", "1e", "2/3", "1/3", 0], ["O", "6l", 0.3423, 0.0478, 0.798]], "relaxed_in": "r²SCAN+U (U = 1 eV on Cr)", "starting_structure": "a calculated one from the Alexandria database"}, "values": {"mean_charges_e": {"Cr": 1.89, "Ac": 2.44, "Te": 3.41, "O": -1.29}, "mean_basin_volumes_Å3": {"Cr": 7.8, "Ac": 22.6, "Te": 8.5, "O": 14.6}}, "ground_state": {"method": "r²SCAN+U", "program": "our DFT code", "energy_above_hull_meV_per_atom": 0, "magnetic_order": "antiferromagnetic"}, "run_times": {"this_property": ["Our DFT code, r²SCAN+U single point with Bader charges (18 atoms, 168 k-points, spin-polarised): 90 s on 16 vCPUs (Intel Xeon)."]}}